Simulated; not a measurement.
{"formula": "P11H3", "space_group": "Cm", "property": "orbital make-up of the electronic states", "method": {"name": "r²SCAN+rVV10, with Löwdin's projections of the states", "program": "our DFT code", "known_error": "In our tests on 61 crystals, our DFT code and VASP agreed within 0.05 eV on a centre and 1 point on a share nine times in ten, but another choice of orbitals often changes a share by 10 to 60% of itself, and typically moves a centre by 0.1 eV, or by 0.3 for an early metal's d and 0.7 for a metal's p."}, "notes": ["Our DFT code projects the states on free atoms' orbitals, made orthogonal by Löwdin's method, and our own script averages over energy, so counts and shares are approximate.", "A shell's centre is the mean energy of the middle 80% of its filled states, over all its element's atoms, and its marks are the means around their 10% and 90% points. Its count includes its share of the bonds, so a formally empty shell has one too.", "Energies are from the valence-band top, and states are counted down to −12 eV, or −17 for P 3p. A shell may have gaps between its marks, so its centre is a mean and needn't be a level. Weight in a distant band can pull a mark far out, and the centre too.", "The shares of the highest filled and the lowest empty state are means over any states that are degenerate with them. Those within 0.3 eV can differ, since a flatter band nearby can outweigh that state.", "The rest of the states lies in shells that aren't named, such as most elements' outer s, or in no orbital, as between the atoms.", "The remaining notes are on the crystal's structure and ground state.", "The gap in r²SCAN+rVV10 is typically 20 to 30% too narrow, by our tests."], "values": {"filled_shells": {"P 3p": {"electrons_per_atom": 3.3, "centre_eV": -4.08, "lower_mark_eV": -10.0, "upper_mark_eV": -1.1}, "H 1s": {"electrons_per_atom": 0.8, "centre_eV": -5.99, "lower_mark_eV": -10.2, "upper_mark_eV": -2.9}}, "shares_within_0.3_eV_of_the_valence_band_top_percent": {"P 3p": 84, "the rest": 16}, "shares_within_0.3_eV_of_the_conduction_band_bottom_percent": {"P 3p": 74, "H 1s": 2, "the rest": 24}, "shares_of_the_highest_filled_state_percent": {"P 3p": 86, "the rest": 14}, "shares_of_the_lowest_empty_state_percent": {"P 3p": 74, "H 1s": 2, "the rest": 24}}, "structure": {"cell": {"a": 12.483, "b": 7.332, "c": 6.699, "beta": 119.3}, "sites": [["P", "2a", 0, 0, 0], ["P", "2a", 0.3087, 0, 0.9541], ["P", "2a", 0.6157, 0, 0.5569], ["P", "4b", 0.0386, 0.2564, 0.6341], ["P", "4b", 0.0916, 0.2604, 0.006], ["P", "4b", 0.2914, 0.238, 0.1355], ["P", "4b", 0.3463, 0.1556, 0.4888], ["H", "2a", 0.0368, 0, 0.2375], ["H", "2a", 0.4393, 0, 0.0796], ["H", "2a", 0.7366, 0, 0.7492]], "relaxed_in": "r²SCAN+rVV10", "starting_structure": "a calculated one from the Open Quantum Materials Database"}, "ground_state": {"method": "r²SCAN+rVV10", "program": "our DFT code", "energy_above_hull_meV_per_atom": 35, "magnetic_order": "none"}, "run_times": {"this_property": ["Our DFT code, r²SCAN+rVV10 single point with density of states (14 atoms, 80 k-points, 810-point k-mesh for the density of states): 57 s on 16 vCPUs (Intel Xeon)."]}}